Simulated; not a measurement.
{"formula": "YAsS", "space_group": "Pnma", "property": "electric field gradients and quadrupole couplings", "method": {"name": "r²SCAN", "program": "dft", "known_error": "These runs use's own PAW data, which differ from the ground state's."}, "notes": ["The gradients are for atoms at rest. Vzz is the tensor's principal value of largest size. A coupling is the size of eQVzz/h, for the isotope's tabulated quadrupole moment Q (Stone, IAEA, INDC(NDS)-0833, 2021)."], "caution": "Some of these results are doubtful; see the notes after them.", "values": {"sites": {"Y": {"Vzz_1e21_V_per_m2": 1.69, "asymmetry": 0.36}, "As": {"Vzz_1e21_V_per_m2": -29.9, "asymmetry": 0.2, "Vzz_axis": "along a", "isotope": "75As", "quadrupole_coupling_size_MHz": 225, "highest_NQR_line_MHz": 113}, "S": {"Vzz_1e21_V_per_m2": -2.61, "asymmetry": 0.17, "isotope": "33S", "quadrupole_coupling_size_MHz": 4.38, "highest_NQR_line_MHz": 2.2}}}, "structure": {"cell": {"a": 17.009, "b": 3.817, "c": 3.854}, "sites": [["Y", "4c", 0.1458, 0.25, 0.2346], ["As", "4c", 0.0015, 0.25, 0.7151], ["S", "4c", 0.313, 0.25, 0.237]], "relaxed_in": "r²SCAN", "starting_structure": "a calculated one from the Open Quantum Materials Database"}, "ground_state": {"method": "r²SCAN", "program": "dft", "energy_above_hull_meV_per_atom": 0, "magnetic_order": "none"}, "notes_on_the_results": {"notes": ["By Löwdin's projections in the DFT code, As's p orbital along the axis of Vzz holds 1.47 electrons, and the two across it 1.01 each on average. These counts move charge from anions to cations, so they compare only between sites with like neighbours, and to about 0.03 electron. In our tests such counts followed large changes of a gradient, but not always those of about 10%.", "At Y and S, a coarser mesh of k-points may change the gradient by up to a quarter, or by 0.04 × 10²¹ V/m² where it is small.", "The remaining notes are on the crystal's structure and ground state.", "The ground state's bands, in r²SCAN, touch or overlap only slightly, and that functional can close a real gap."]}, "run_times": {"this_property": ["r²SCAN single point with electric field gradients (12 atoms, 780 k-points): 2.0 min on 4 vCPUs (Intel Xeon).", "r²SCAN single point with electric field gradients on a coarser k-mesh as a check (12 atoms, 324 k-points): 71 s on 4 vCPUs (Intel Xeon).", "r²SCAN single point (12 atoms, 324 k-points): 23 s on 4 vCPUs (AMD EPYC).", "Together these used 14 vCPU-minutes."]}}